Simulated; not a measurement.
{"formula": "Bi2Se3", "space_group": "R-3m", "property": "a dopant's or impurity's charge states, levels and formation energy", "of": {"defect": "S on Se's site", "site": ["Se", "3a", 0, 0, 0]}, "series": ["Guests on Se's site in Bi2Se3 (R-3m)", "S on Se's site in different crystals"], "results": {"r²SCAN+rVV10": {"method": {"name": "r²SCAN+rVV10 supercell at one k-point, searched from several starting structures in PBEsol, corrected for its size, and set against HSE06's band edges, with the energies of the states that are stable or nearly so from a larger supercell of 95 atoms at four k-points", "program": "VASP 6.6.1 for the supercells and the alignment of the band edges, and our DFT code for the host's permittivities, gap in HSE06 and competing phases, with our own scripts for the search, the relaxations and the size correction", "known_error": "As it's run here, against 16 measured levels of s and p elements on a site (12 in Si or Ge), this method was 0.09 eV off on average, or 7% of the gap (34% at worst), where guessing mid-gap is 31% off. That passed our mark. It gave no value for 2 more. For impurities of all sorts it missed our pass mark in Ge, since it lacked over a fifth of the levels and it often mistook the change from one guest to another: 29 levels were 24% of the gap off on average, and mostly too high. The tests of the method as it's run here weren't blind: the calculation, and our rules for which values count, were refined after results on those cases had been seen, though nothing was fitted to them. Formation energies were checked only for 8 interstitial 3d metals in Si, and were 0.43 eV (16%) from measured ones on average, and mostly too low.", "formation_energies": "They are VASP's, all lowered by 0.02 eV, which is our DFT code's difference from it on single points at a charge of 0, each with its own elements. That is because VASP's PAW files here are lighter."}, "values": {"host_band_gap_in_HSE06_eV": 0.81, "stable_charges": [0], "transition_levels": [], "formation_energy_with_fermi_level_at_valence_band_top_eV": {"0": 0.04}, "formation_energy_with_fermi_level_in_mid_gap_eV": 0.04, "growth_for_these_energies": {"favours_the_defect": "most", "chemical_potentials_from_elements_at_0_K_eV": {"S": -0.03, "Se": 0.0}, "in_equilibrium_with": ["solid Bi₂Se₂S (structure by analogy)"]}}, "bader_charges": {"method": "Bader's partition of r²SCAN+rVV10's density in our DFT code, on VASP's structures and spins, in units of e. They are usually much smaller than formal charges.", "by_the_cell's_charge": {"0": {"guest": -1.02, "atom_that_it_replaces": -0.9, "nearest_neighbours": [{"element": "Bi", "count": 6, "mean_charge": 1.13, "in_the_perfect_crystal": 1.11}]}}}, "second_code": {"method": "Our DFT code repeated the stable states in r²SCAN+rVV10 as single points on VASP's structures and spins, with its own PAW files and its own energies of the elements. It then searched each for a lower electronic state, with the spin free and the atoms held. The structures, the band edges, any change in a larger supercell and any hydrogen-like estimate are taken from the first calculation, so those aren't checked.", "formation_energy_from_the_elements_in_mid_gap": {"VASP_eV": 0.03, "dft_eV": 0.01}, "search_by_charge": {"0": "It found no state more than 0.05 eV lower."}}}, "HSE06": {"method": {"name": "HSE06 supercell at one k-point, with the atoms relaxed from where r²SCAN+rVV10 left them after a search in PBEsol, and corrected for its size, with r²SCAN+rVV10's changes of energy in a larger supercell of 95 atoms at four k-points", "program": "Our DFT code, after the semilocal runs in VASP 6.6.1, with our own scripts for the search, the relaxations and the size correction", "known_error": "As it's run here, against 18 measured levels of s and p elements on a site (13 in Si or Ge), this method was 0.08 eV off on average, or 9% of the gap (36% at worst), and mostly too high, where guessing mid-gap is 32% off. That passed our mark. For impurities of all sorts it missed our pass mark in Ge, since it lacked over a fifth of the levels and it often mistook the change from one guest to another: 30 levels were 24% of the gap off on average, and mostly too high. The tests of the method as it's run here weren't blind: the calculation, and our rules for which values count, were refined after results on those cases had been seen, though nothing was fitted to them."}, "values": {"host_band_gap_eV": 0.84, "stable_charges": [0], "transition_levels": []}}, "DD-RSH-CAM": {"method": {"name": "DD-RSH-CAM supercell at one k-point, with the atoms relaxed from where r²SCAN+rVV10 left them after a search in PBEsol, and corrected for its size, with r²SCAN+rVV10's changes of energy in a larger supercell of 95 atoms at four k-points", "program": "Our DFT code, after the semilocal runs in VASP 6.6.1, with our own scripts for the search, the relaxations and the size correction", "known_error": "As it's run here, against 16 measured levels of s and p elements on a site (13 in Si or Ge), this method was 0.10 eV off on average, or 10% of the gap (42% at worst), and mostly too high, where guessing mid-gap is 31% off. That passed our mark. It gave no value for 2 more. For impurities of all sorts it missed our pass mark in Ge, since it lacked over a fifth of the levels and it often mistook the change from one guest to another: 30 levels were 23% of the gap off on average, and mostly too high. The tests of the method as it's run here weren't blind: the calculation, and our rules for which values count, were refined after results on those cases had been seen, though nothing was fitted to them."}, "values": {"host_band_gap_eV": 0.75, "stable_charges": [0], "transition_levels": []}}}, "agreement": "The functionals r²SCAN+rVV10, HSE06 and DD-RSH-CAM agree that this defect stays neutral, with no donor or acceptor level. These results aren't independent: the hybrids start from r²SCAN+rVV10's structures and spins, or from each other's, and try no other charge, and r²SCAN+rVV10 takes HSE06's band edges.", "formation_energy_from_the_elements_in_mid_gap": {"about": "The guest comes from its element at 0 K, and any atom that it replaces returns to its own, so no compound limits their chemical potentials. The Fermi level is in the middle of HSE06's gap, and each method has its own lowest charge there. The elements have r²SCAN's structures and magnetic orders in each method, but for weak moments and moves worth under 0.05 eV, and any change that r²SCAN found in a larger supercell is added in each. Unless it's noted otherwise, the r²SCAN and rev-vdW-DF2 values are VASP's, shifted by our DFT code's difference from it on single points in r²SCAN. The HSE06 value comes from the same code and supercells as its levels, with no dispersion forces. The rev-vdW-DF2 value comes from single points in VASP on r²SCAN's structures and spins, at each charge within 0.5 eV of the lowest in r²SCAN. HSE06's and rev-vdW-DF2's formation energies haven't been checked against measurements.", "r²SCAN+rVV10": {"program": "VASP, shifted towards our DFT code", "charge": 0, "energy_eV": 0.01}, "HSE06": {"program": "our DFT code", "charge": 0, "energy_eV": 0.07, "by_charge_with_fermi_level_at_valence_band_top_eV": {"0": 0.07}}, "rev-vdW-DF2": {"program": "VASP, shifted towards our DFT code", "charge": 0, "energy_eV": -0.03}, "agreement": {"on_the_sign": "too near zero to tell", "spread_eV": 0.1}}, "explaining_quantities": {"about": "These are for the first supercell, and the charges that came out stable, except those whose energy is only an estimate. Each functional relaxes from the last one's structure, and stops once it's predicted to gain under 8 meV more (16 in r²SCAN, after its first step), so distances may be a few hundredths of an Å off its own minimum, or still the last one's. One k-point can split bonds that should be equal, by as much as 6% for a soft centre in a narrow gap, and so a splitting of that size doesn't show a real distortion. A guest's move off its site may be false too. Orbitals are Kohn–Sham ones at the supercell's one k-point, which misses the band edges, and count from that functional's own valence-band top with no correction for the cell's charge, so they aren't transition levels. The nearest atoms needn't all be bonded.", "host_band_edges_on_r²SCAN+rVV10's_structure_with_the_mean_potentials_aligned": {"r²SCAN+rVV10": {"valence_band_top_eV": 0.0, "conduction_band_bottom_eV": 0.59}, "HSE06": {"valence_band_top_eV": -0.17, "conduction_band_bottom_eV": 0.64}}, "host_static_permittivity_in_r²SCAN_principal_values": [14.5, 81.7, 81.7], "r²SCAN+rVV10": {"moments_and_shares": "within VASP's atomic spheres", "nearest_atoms_of_the_replaced_atom_Å": {"Bi": [3.07, 3.07, 3.07, 3.07, 3.07, 3.07]}, "by_charge": {"0": {"no_atom_moved_in_this_functional": true, "nearest_atoms_Å": {"Bi": [3.0, 3.01, 3.01, 3.01, 3.01, 3.02]}, "guest_off_its_site_Å": 0.0, "largest_move_of_a_host_atom_Å": 0.07, "the_cell's_moment_μB": 0, "highest_filled_orbital": {"eV": -0.34, "percent_on_the_guest": 1}, "lowest_empty_orbital": {"eV": 1.09, "percent_on_the_guest": 1}}}}, "HSE06": {"moments_and_shares": "Hirshfeld's and Voronoi's, in our DFT code", "nearest_atoms_of_the_replaced_atom_Å": {"Bi": [3.06, 3.06, 3.06, 3.06, 3.07, 3.07]}, "by_charge": {"0": {"no_atom_moved_in_this_functional": true, "nearest_atoms_Å": {"Bi": [3.0, 3.0, 3.01, 3.01, 3.01, 3.02]}, "guest_off_its_site_Å": 0.0, "largest_move_of_a_host_atom_Å": 0.07, "the_cell's_moment_μB": 0, "highest_filled_orbital": {"eV": -0.34, "percent_on_the_guest": 1}, "lowest_empty_orbital": {"eV": 1.37, "percent_on_the_guest": 2}}}}, "DD-RSH-CAM": {"moments_and_shares": "Hirshfeld's and Voronoi's, in our DFT code", "nearest_atoms_of_the_replaced_atom_Å": {"Bi": [3.07, 3.07, 3.07, 3.07, 3.07, 3.07]}, "by_charge": {"0": {"no_atom_moved_in_this_functional": true, "nearest_atoms_Å": {"Bi": [3.0, 3.01, 3.01, 3.01, 3.01, 3.02]}, "guest_off_its_site_Å": 0.0, "largest_move_of_a_host_atom_Å": 0.07, "the_cell's_moment_μB": 0, "highest_filled_orbital": {"eV": -0.37, "percent_on_the_guest": 1}, "lowest_empty_orbital": {"eV": 1.27, "percent_on_the_guest": 2}}}}}, "structure": {"host": {"relaxed_in": "r²SCAN+rVV10", "relaxed_by": "our DFT code", "cell": {"a": 4.145, "c": 29.28}, "sites": [["Bi", "6c", 0, 0, 0.3994], ["Se", "3a", 0, 0, 0], ["Se", "6c", 0, 0, 0.2143]], "starting_structure": "a measured one from the Crystallography Open Database"}, "defect_in_r²SCAN+rVV10": {"supercell_vectors_Å": [[-10.362, 3.589, 0.0], [-4.145, -4.786, -9.76], [-6.217, -5.982, 9.76]], "the_16_nearest_atoms_from_the_guest_by_charge_Å": {"0": [["Bi", -2.03, -1.18, 1.87], ["Bi", 0.0, 2.36, 1.87], ["Bi", 2.05, -1.17, 1.87], ["Bi", 2.04, 1.18, -1.88], ["Bi", 0.0, -2.36, -1.88], ["Bi", -2.05, 1.18, -1.88], ["Se", -4.15, 0.0, 0.0], ["Se", 4.15, 0.0, -0.01], ["Se", 2.08, -3.6, 0.0], ["Se", -2.08, -3.6, 0.0], ["Se", -2.08, 3.6, -0.01], ["Se", 2.08, 3.6, -0.01], ["Se", 0.01, -2.37, 3.45], ["Se", -0.01, 2.37, -3.46], ["Se", -2.06, 1.2, 3.45], ["Se", 2.06, -1.2, -3.45]]}}}, "notes": {"on all the methods": ["Charges from +2 to −2 were calculated, in a supercell of 50 atoms whose images lie 11.0 Å apart. There, at one mean-value k-point, away from Γ, VASP relaxed 44 defect structures with PBEsol, and then, with r²SCAN+rVV10, the best at each charge that the defect held. A relaxation stops, often at its first step in the second functional, once it is predicted to gain under 4 meV more in the first or 8 meV in the second (16 after its first step), and that gain is counted. One that runs out of steps may have up to 50 meV left. The size correction (after Kumagai and Oba) uses a static permittivity of 15 to 82 by axis. Of the structures in PBEsol, 4 began from random distortions on the reported site, at a charge of 0. Where PBEsol left other forms near the best there, the lowest few were relaxed in r²SCAN+rVV10 too. That stage found no clearly lower state that is counted. Each of two sites of Se had its own search through the charges. The numbers here are for the site Se1, on which the defect costs least in r²SCAN+rVV10, to within 0.1 eV, in mid-gap.", "The levels on the other site are only for information, and are from r²SCAN+rVV10's energies in the first supercell, counted from HSE06's valence-band top. On Se2 it costs 0.08 eV more in mid-gap, and has no level in the gap.", "An electron that might trap itself beside it wasn't sought.", "Only the nearest neighbours are listed, so longer bonds may be left out.", "An element's sites are numbered in the order in which the structure lists them.", "Every value leaves out spin–orbit coupling, which in r²SCAN+rVV10 narrows the host's gap by 0.55 eV (91%).", "The host was relaxed with its symmetry kept. On a coarser k-mesh that both codes took, VASP's gap with the supercell's PAW files differs from our DFT code's in HSE06 by +0.001 eV (+0.1%), and in DD-RSH-CAM by +0.022 eV (+3.0%).", "DD-RSH-CAM's share of exact exchange comes from the electronic permittivity in r²SCAN, and wasn't made self-consistent. Fitted to the screening in the random-phase approximation on r²SCAN's bands, its inverse range is 1.19 Å⁻¹.", "Spin–orbit coupling closes the host's gap in r²SCAN, or nearly does, and may invert its bands, so that gap's change may understate how far the edges move.", "The search can still miss a lower structure. In 91 settled defects of a random sample, twelve further random starting structures at each charge that they held lowered the least energy at some Fermi level by over 0.1 eV in 11, in r²SCAN's first supercell. The median of those falls was 0.4 eV (17% of the gap), and the largest 1.9 eV. Counting unstable charges too, 27 of 424 states fell by over 0.1 eV. This record's values include no such further random structures.", "To scale any error here, 0.1 eV is 12% of this crystal's gap in HSE06. The tests and other runs of ours that the methods' notes cite mostly used earlier builds of the programs."], "on r²SCAN+rVV10": ["Aligned by the mean electrostatic potential, HSE06's valence-band top lies 0.17 eV below r²SCAN+rVV10's, and its conduction-band bottom 0.05 eV above r²SCAN+rVV10's, whose gap is 0.59 eV with the supercell's settings. Unless it is said below, a deep level stays put while those edges move, so its depth changes by that edge's shift.", "With r²SCAN+rVV10, VASP also relaxed the states that are stable or nearly so in a larger supercell, of 95 atoms whose images lie 14.3 Å apart, and corrected them likewise. That changed their energies by +0.02 eV at 0. In that cell they and the perfect crystal were last relaxed with four k-points in place of one, which by itself changed their energies by up to 0.02 eV. The results include those changes, while the structures are the first cell's. Any other charge takes the change of the nearest one that was repeated. Counting from the valence-band top, the first cell alone gave no level in the gap.", "The defect is neutral at every Fermi level, with no level in the gap.", "At a charge of 0, it has 6 Bi at 3.01 Å, where Se had 6 Bi at 3.08 Å.", "With the Fermi level at the valence-band top, the formation energy is 1.42 eV at a charge of +2. By these runs that charge is never stable, and in a larger cell the defect may not keep it.", "The chemical potentials rest on energies at 0 K in r²SCAN+rVV10, by our DFT code, of the elements, the host and any competing phases, each relaxed within its symmetry and searched for lower magnetic states in small cells. Those phases were picked from lists of known and predicted crystals by earlier calculations and learned potentials' estimates, so one may have been missed. Unmeasured cells that seem to be only the host with a little of the guest weren't counted.", "The formation energy depends only on the difference between the two chemical potentials, and other pairs may give the same.", "The potentials depend on a compound of which our lists have no measured structure. If it isn't really so stable, the defect would usually cost less."], "on HSE06": ["Our DFT code then relaxed the perfect cell and two of the defect's structures in HSE06, on the same lattice but without dispersion forces. The perfect cell's atoms moved by up to 0.03 Å, which gained 0.04 eV, and the defect's structures were given the same moves beforehand. The valence-band top and the gap of 0.84 eV are HSE06's by our DFT code for the crystal's own cell, whose atoms were relaxed likewise, but on a k-mesh and with its symmetry kept. That widened the gap by 0.03 eV.", "At each structure's end our DFT code searched for a lower electronic state, with the net spin free. The atoms were held in that search, so it can miss a state that is lower only once they have moved. For the states that count it found none more than 0.03 eV lower.", "With r²SCAN+rVV10, VASP also relaxed the states that are stable or nearly so in a larger supercell, of 95 atoms whose images lie 14.3 Å apart, and corrected them likewise. That changed their energies by +0.02 eV at 0. In that cell they and the perfect crystal were last relaxed with four k-points in place of one, which by itself changed their energies by up to 0.02 eV. HSE06 wasn't run in that cell, and its energies at those charges are given the same changes. Any other charge takes the change of the nearest one that was repeated.", "The defect is neutral at every Fermi level, with no level found in the gap. No positive state was found to be stable in the gap. No negative state was found to be stable in the gap.", "Counting from the valence-band top, the study from r²SCAN+rVV10's energies, in HSE06's gap of 0.81 eV on r²SCAN's structure, has no level in the gap.", "At a charge of 0, it has 6 Bi at 3.01 Å, where Se had 6 Bi at 3.07 Å.", "The defect's own relaxation in HSE06 gained 0.02 eV at +2 and 0.00 eV at 0."], "on DD-RSH-CAM": ["Our DFT code then relaxed the perfect cell and two of the defect's structures in DD-RSH-CAM, on the same lattice but without dispersion forces. The perfect cell's atoms moved by up to 0.01 Å, which gained 0.01 eV, and the defect's structures were given the same moves beforehand. The valence-band top and the gap of 0.75 eV are DD-RSH-CAM's by our DFT code for the crystal's own cell, whose atoms were relaxed likewise, but on a k-mesh and with its symmetry kept. That widened the gap by 0.02 eV. DD-RSH-CAM's share of exact exchange falls from 100% at short range to 6% at long range, which is the inverse of the crystal's electronic permittivity, and is half way between at 0.4 Å.", "At each structure's end our DFT code searched for a lower electronic state, with the net spin free. The atoms were held in that search, so it can miss a state that is lower only once they have moved. For the states that count it found none more than 0.03 eV lower.", "With r²SCAN+rVV10, VASP also relaxed the states that are stable or nearly so in a larger supercell, of 95 atoms whose images lie 14.3 Å apart, and corrected them likewise. That changed their energies by +0.02 eV at 0. In that cell they and the perfect crystal were last relaxed with four k-points in place of one, which by itself changed their energies by up to 0.02 eV. DD-RSH-CAM wasn't run in that cell, and its energies at those charges are given the same changes. Any other charge takes the change of the nearest one that was repeated.", "The defect is neutral at every Fermi level, with no level found in the gap. No positive state was found to be stable in the gap. No negative state was found to be stable in the gap.", "Counting from the valence-band top, the study from r²SCAN+rVV10's energies, in HSE06's gap of 0.8 eV, has no level in the gap.", "At a charge of 0, it has 6 Bi at 3.01 Å, where Se had 6 Bi at 3.07 Å.", "The defect's own relaxation in DD-RSH-CAM gained 0.01 eV at +2 and 0.00 eV at 0."]}, "run_times": ["HSE06 single point, with a search for lower states, in our DFT code (50 atoms): 181 s on 8 vCPUs (AMD EPYC).", "HSE06 relaxation, with a search for lower states, in our DFT code, 3 runs (50 atoms): 203 to 498 s each on 8 vCPUs (AMD EPYC, Intel Xeon).", "HSE06 band edges of the host in our DFT code (5 atoms): 5 s on 16 vCPUs (AMD EPYC).", "HSE06 relaxation of the host's own cell in our DFT code (5 atoms): 45 s on 8 vCPUs (Intel Xeon).", "HSE06 band edges of the host in our DFT code (5 atoms): 14 s on 8 vCPUs (AMD EPYC).", "DD-RSH-CAM single point, with a search for lower states, in our DFT code (50 atoms): 342 s on 8 vCPUs (AMD EPYC).", "DD-RSH-CAM relaxation, with a search for lower states, in our DFT code, 3 runs (50 atoms): 187 to 509 s each on 8 vCPUs (AMD EPYC, Intel Xeon).", "DD-RSH-CAM band edges of the host in our DFT code, 2 runs (5 atoms): 8 to 17 s each on 16 vCPUs (AMD EPYC, Intel Xeon).", "DD-RSH-CAM relaxation of the host's own cell in our DFT code (5 atoms): 32 s on 8 vCPUs (AMD EPYC).", "HSE06 single point of a reference in our DFT code, 2 runs (3 to 32 atoms): 17 to 44 s each on 8 vCPUs (AMD EPYC).", "r²SCAN+rVV10 single point, with a search for lower states, in our DFT code, 2 runs (50 atoms): 44 to 154 s each on 8 vCPUs (AMD EPYC, Intel Xeon).", "r²SCAN+rVV10 single point of a reference in our DFT code, 2 runs (3 to 32 atoms): 3 to 9 s each on 8 vCPUs (AMD EPYC, Intel Xeon)."]}